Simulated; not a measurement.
{"formula": "V12AuAl3", "space_group": "Pmmm", "property": "electric field gradients and quadrupole couplings", "method": {"name": "r²SCAN", "program": "dft", "known_error": "These runs use the DFT code's usual PAW data, as the ground state did."}, "notes": ["The gradients are for atoms at rest. Vzz is the tensor's principal value of largest size. A coupling is the size of eQVzz/h, for the isotope's tabulated quadrupole moment Q (Stone, IAEA, INDC(NDS)-0833, 2021). A site's number counts its element's sites in the structure's order.", "Spin–orbit coupling is left out, which can move the gradients at and beside Au. In our tests it moved some heavy elements' by next to nothing, and Bi's in Bi₂Se₃ by over half.", "The gradients are those of the magnetic state, whose order, uneven filling of the orbitals or slight distortion can give a site a gradient or an asymmetry that the structure's symmetry forbids. Where it makes a site's atoms differ, the largest is given. An NQR line leaves out the hyperfine field of that order, which would split it.", "The remaining notes are on the crystal's structure and ground state.", "r²SCAN can give a metal moments that are too large, or that the real one lacks, and can choose the wrong order."], "caution": "Some of these results are doubtful; see the notes after them.", "values": {"sites": {"V1": {"Vzz_1e21_V_per_m2": -1.11, "asymmetry": 0.5, "isotope": "51V", "quadrupole_coupling_size_MHz": 1.39, "highest_NQR_line_MHz": 0.291}, "V2": {"Vzz_1e21_V_per_m2": 3.45, "asymmetry": 0.21, "isotope": "51V", "quadrupole_coupling_size_MHz": 4.33, "highest_NQR_line_MHz": 0.924}, "V3": {"Vzz_1e21_V_per_m2": 1.66, "asymmetry": 0.41, "isotope": "51V", "quadrupole_coupling_size_MHz": 2.09, "highest_NQR_line_MHz": 0.44}, "V4": {"Vzz_1e21_V_per_m2": 2.33, "asymmetry": 0.78, "isotope": "51V", "quadrupole_coupling_size_MHz": 2.94, "highest_NQR_line_MHz": 0.588}, "V5": {"Vzz_1e21_V_per_m2": 1.75, "asymmetry": 0.56, "isotope": "51V", "quadrupole_coupling_size_MHz": 2.2, "highest_NQR_line_MHz": 0.456}, "Au": {"Vzz_1e21_V_per_m2": -1.95, "asymmetry": 0.98, "isotope": "197Au", "quadrupole_coupling_size_MHz": 25.8, "highest_NQR_line_MHz": 14.8}, "Al1": {"Vzz_1e21_V_per_m2": 0.21, "asymmetry": 0.12, "isotope": "27Al", "quadrupole_coupling_size_MHz": 0.75, "highest_NQR_line_MHz": 0.224}, "Al2": {"Vzz_1e21_V_per_m2": -0.08, "asymmetry": 0.54, "isotope": "27Al", "quadrupole_coupling_size_MHz": 0.294, "highest_NQR_line_MHz": 0.084}}}, "structure": {"cell": {"a": 4.808, "b": 4.859, "c": 9.624}, "sites": [["V", "2i", 0.2483, 0, 0], ["V", "2j", 0.2595, 0, 0.5], ["V", "2r", 0, 0.5, 0.1248], ["V", "2r", 0, 0.5, 0.3707], ["V", "4v", 0.5, 0.2472, 0.2533], ["Au", "1f", 0.5, 0.5, 0], ["Al", "1h", 0.5, 0.5, 0.5], ["Al", "2q", 0, 0, 0.2507]], "relaxed_in": "r²SCAN", "starting_structure": "a calculated one from the Alexandria database"}, "ground_state": {"method": "r²SCAN", "program": "dft", "energy_above_hull_meV_per_atom": 64, "magnetic_order": "antiferromagnetic"}, "notes_on_the_results": {"notes": ["By Löwdin's projections in the DFT code, Au's d orbitals hold 9.40 electrons, and dxy + dx²−y² − (dxz + dyz)/2 − dz² is 0.00, with z along the axis of Vzz. These counts move charge from anions to cations, so they compare only between sites with like neighbours, and to about 0.03 electron. A positive imbalance makes Vzz more positive, but uneven p orbitals, which aren't counted, often outweigh it.", "The gradient at Au is less sure than the known error says. Those of linear gold(I) were 11 to 38% too small, and those of square-planar gold(III) up to 1.9 mm/s off, most of all where the measured one is near zero.", "At V1, V2, V3, V4, V5, Al1 and Al2, a coarser mesh of k-points may change the gradient by up to a quarter, or by 0.04 × 10²¹ V/m² where it is small.", "Where the asymmetry is near 1, Vzz's sign and axis say little.", "The remaining notes are on the crystal's structure and ground state.", "In its magnetic order, a distortion shifts atoms by up to 0.01 Å, which is averaged out in the structure that is given."]}, "run_times": {"this_property": ["r²SCAN single point with electric field gradients (32 atoms, 224 k-points, spin-polarised): 8.6 min on 16 vCPUs (Intel Xeon).", "r²SCAN single point with electric field gradients on a coarser k-mesh as a check (32 atoms, 108 k-points, spin-polarised): 4.5 min on 16 vCPUs (Intel Xeon).", "r²SCAN single point (32 atoms, 224 k-points, spin-polarised): 5.6 min on 16 vCPUs (AMD EPYC).", "Together these used 5.0 vCPU-hours."]}}